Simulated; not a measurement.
{"formula": "Ti4Pd4Au", "space_group": "I4/mmm", "property": "Bader charges", "method": {"name": "r²SCAN, with Bader's analysis of an all-electron density by linearised augmented plane waves (LAPW), on the structure that was relaxed by PAW", "program": "The DFT code, after a first analysis in the DFT code", "known_error": "LAPW is used since a first analysis by PAW showed a very flat density between the atoms. There a small change of the density can create, remove or multiply the electrons outside the atoms, and the DFT code warns that even a small error or strain can change an atom's charge by over 1 e. We give no figure for LAPW's own error, and these values are for one functional, one volume and one k-mesh, and for its default basis. A larger basis can still change or remove a faint maximum."}, "notes": ["A Bader charge is not an oxidation state: in a salt it's usually smaller, and in an alloy it also counts how the atoms share the space.", "Our own script averages the atoms' charges, and gives any maximum of the density on a bond between two like atoms of a non-metal or metalloid to those atoms.", "Electrons between the atoms, as in an electride, count as an atom's unless the density has a maximum there.", "The values leave out spin–orbit coupling."], "caution": "The crystal's structure or ground state is in some doubt; see the notes after the results.", "structure": {"cell": {"a": 8.435, "c": 3.959}, "sites": [["Ti", "8i", 0.3289, 0, 0], ["Pd", "8h", 0.3305, 0.3305, 0], ["Au", "2a", 0, 0, 0]], "relaxed_in": "r²SCAN", "starting_structure": "a calculated one from the Alexandria database"}, "values": {"mean_charges_e": {"Ti": 1.06, "Pd": -0.82, "Au": -0.71}, "mean_basin_volumes_Å3": {"Ti": 11.8, "Pd": 18.3, "Au": 19.3}, "electrons_outside_the_atoms_per_formula_unit": 0.22}, "ground_state": {"method": "r²SCAN", "program": "dft", "energy_above_hull_meV_per_atom": 92, "magnetic_order": "ferromagnetic", "kind_of_order_is_decided_in_this_method": false}, "notes_on_the_results": {"notes": ["The density has maxima away from the nuclei, whose 0.22 electrons per formula unit belong to no atom.", "Those maxima are faint: on the way to a nearby nucleus the density falls by at most 0.3%. The charges of a formula unit's atoms add up to the electrons outside the atoms, and so depend on them too.", "No other run in this record confirms LAPW's figures.", "The LAPW run was spin-polarised, and its cell of 9 atoms ended with an absolute magnetisation of 2.32 μB, for the first analysis's 2.25.", "The remaining notes are on the crystal's structure and ground state.", "The magnetic order is undecided, since the lowest states are too close to rank with confidence. DFT often gives a metal weak moments that the real one lacks, so this one's may not be real."]}, "run_times": {"this_property": ["r²SCAN single point with Bader charges (9 atoms, 648 k-points, spin-polarised): 2.7 min on 4 vCPUs (Intel Xeon).", "r²SCAN all-electron LAPW single point with Bader charges (9 atoms, 648 k-points, spin-polarised): 13 min on 4 vCPUs (Intel Xeon).", "Together these used 62 vCPU-minutes."]}}